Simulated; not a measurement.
{"material": "C2/m Ta₂Te₃(20-1) on Pm-3m MgAu(100)", "family": "joints between two conductors", "design": {"substrate": "MgAu", "film": "Ta2Te3", "fit": 1}, "method": "One abrupt interface between two stoichiometric slabs in vacuum, at 0 K, with the film strained to the substrate. Indices are on the axes of each space group's standard setting. Each crystal was relaxed beforehand in r²SCAN+rVV10 in VASP. The learned potential PET-MAD ranked its faces and endings, and with D3 chose the arrangement, and but for magnetic metals and some other magnets set the film's thinning and inner displacements and each slab's far face, which DFT holds as they are. r²SCAN+rVV10 in our DFT code (PAW, 480 eV, dipole correction) relaxed up to 6 Å on each side of the interface, and the same atoms of each slab alone, for up to three pairs of endings. The values are those of the pair with the highest work of separation less the cost of its two cuts, which is the potential's less what the bare slabs gain in DFT.", "check_against_measurements": {"summary": "The works were compared with published values for 30 pairs. The 6 pairs of solid elements, whose values rest on estimated surface energies, were 0.27 J/m² off (root mean square), but the 24 of a metal on a carbide, nitride or boride, mostly measured as liquid drops and then raised by 28% (the median by which the solid metals' calculated surface energies exceed their liquids' measured surface tensions), were 1.3 J/m² too high on average, and their differences hardly beat predicting none (1.15 against 1.26 J/m²). The work functions of 41 faces, nearly all of elements, were 0.31 eV off, and 0.11 eV too low on average. Works between other compounds, and the distance, are unchecked. About a fifth of the library was added after this comparison: most of its magnets, ordered alloys and semimetals, every crystal of over 24 atoms, and those with Pr, Nd or a noble gas.", "properties": {"work of separation": {"bar": "missed, with an error in a change of 1.18 J/m², against a bar of 0.45 and 1.44 for predicting no change", "least_change_taken_as_resolved": "1.45 J/m²"}, "contact potential": {"bar": "missed, with an error in a change of 0.41 eV, against a bar of 0.30 and 0.82 for predicting no change", "least_change_taken_as_resolved": "0.45 eV"}}}, "warnings": ["Nothing tests how far the two crystals would react in time, or whether this interface could be grown. Other faces, endings or oxygen contents can give very different values."], "substrate": {"formula": "MgAu", "space_group": "Pm-3m", "lattice_lengths_A": [3.253, 3.253, 3.253], "face": "(100)", "cells_in_the_ending": 1, "outer_planes_before_relaxing": "Mg, Au at 1.6 Å", "on_the_relaxed_bare_face": "each element's outermost atom lies at a depth of 0.0 Å for Mg and 1.5 Å for Au", "bare_work_function_eV": 3.45}, "film": {"formula": "Ta2Te3", "space_group": "C2/m", "lattice_lengths_A": [14.65, 3.519, 12.299], "face": "(20-1)", "cells_in_the_ending": 1, "outer_planes_before_relaxing": "Te, Te₂ at 0.8 Å, Ta at 1.9 Å, Ta at 2.3 Å", "on_the_relaxed_bare_face": "each element's outermost atom lies at a depth of 0.0 Å for Te and 2.0 Å for Ta", "note": "The lattice lengths are the unstrained crystal's, and the bare levels the strained film's.", "bare_work_function_eV": 4.83}, "fit": "2 cells of Ta₂Te₃(20-1) on 7 of MgAu(100), with [010] along [012], in 74.1 Å² and 96 atoms; the film is strained by +4.0% and −1.5% in the plane and −1.2% along its normal", "values": {"work_of_separation_J_per_m2": 0.98, "shortest_distance_across_A": 2.7, "contact_potential_eV": 1.39}, "standard_errors": {}, "definitions": {"work_of_separation_J_per_m2": "The energy to part the interface into two relaxed slabs, with the film still strained.", "shortest_distance_across_A": "The shortest distance between an atom of the substrate and one of the film.", "contact_potential_eV": "The film's work function less the substrate's, on the bare faces that join."}, "search": ["the learned potential PET-MAD, with D3's dispersion, relaxed 32 placings of 2 pairs of endings, and has a work of separation of 1.38 J/m² for this one", "MgAu ends, before relaxing and in one cell of its face, in Mg, Au at 1.6 Å", "Ta₂Te₃ ends, before relaxing and in one cell of its face, in Te, Te₂ at 0.8 Å, Ta at 1.9 Å, Ta at 2.3 Å"], "other_endings": ["in the same DFT with MgAu ending in Au, Mg at 1.6 Å, which ranks 0.12 J/m² behind: contact potential +0.02 eV and work of separation 0.84 J/m², with a bare work function of 4.81 eV for MgAu and Te–Au nearest across (its joined cell's furthest atom, of Au, moved 0.39 Å)"], "bonding": "shortest distance across 2.70 Å (Te–Mg, the film's atom first); contacts within 1.17 times their covalent radii and 0.7 Å of both atoms' shortest: Te–Mg 9.4 per nm² at 2.70–3.14 Å", "structure": {"cell_A": [[3.253, 6.507, 0.0], [-9.76, 3.253, 0.0], [0.0, 0.0, 38.4]], "symbols": "Au Mg Au Mg Au Mg Au Mg Au Mg Au Mg Au Mg Au Mg Au Mg Au Mg Au Mg Au Mg Au Mg Au Mg Au Mg Au Mg Au Mg Au Mg Au Mg Au Mg Au Mg Au Mg Au Mg Au Mg Au Mg Au Mg Au Mg Au Mg Te Te Te Ta Ta Ta Ta Te Te Te Te Te Te Ta Ta Ta Ta Te Te Te Te Te Te Ta Ta Ta Ta Te Te Te Te Te Te Ta Ta Ta Ta Te Te Te", "substrate_atoms": 56, "positions_from_the_learned_potential_A": [[-4.88, 4.88, 6.52], [-6.51, 3.25, 7.99], [-4.88, 4.88, 9.69], [-6.51, 3.25, 11.3], [-4.88, 4.9, 12.92], [-6.51, 3.26, 14.53], [-4.9, 4.76, 16.4], [-6.56, 3.24, 18.03], [-4.88, 8.13, 6.52], [-6.51, 6.51, 7.99], [-4.88, 8.13, 9.69], [-6.51, 6.51, 11.3], [-4.88, 8.12, 12.93], [-6.43, 6.47, 14.6], [-4.87, 8.23, 16.36], [-6.46, 6.56, 17.79], [-1.63, 4.88, 6.52], [-3.26, 3.25, 7.99], [-1.63, 4.88, 9.69], [-3.25, 3.25, 11.3], [-1.69, 4.86, 12.95], [-3.36, 3.19, 14.52], [-1.8, 4.76, 16.09], [-3.21, 3.09, 17.86], [-1.63, 8.13, 6.52], [-3.26, 6.51, 7.99], [-4.88, 1.63, 9.69], [-3.25, 6.51, 11.3], [-1.68, 8.1, 12.92], [-3.3, 6.53, 14.6], [-5.02, 1.72, 16.33], [-3.26, 6.44, 17.73], [-8.14, 4.88, 6.52], [3.25, 6.51, 7.99], [-8.13, 4.88, 9.69], [0.0, 0.0, 11.3], [-8.1, 4.91, 12.93], [-9.68, 3.31, 14.53], [-8.0, 4.82, 16.31], [-0.11, 0.11, 17.8], [1.62, 4.88, 6.52], [-0.0, 3.25, 7.99], [1.63, 4.88, 9.69], [-0.0, 3.25, 11.3], [1.71, 4.88, 12.97], [0.05, 3.28, 14.51], [1.79, 4.92, 16.14], [0.1, 3.28, 17.5], [-1.63, 1.62, 6.52], [-0.0, 6.51, 7.99], [-1.63, 1.63, 9.69], [-0.0, 6.51, 11.3], [-1.61, 1.63, 12.94], [-0.04, 6.49, 14.46], [-1.63, 1.65, 16.08], [-0.09, 6.39, 17.34], [-4.34, 5.42, 31.88], [-8.02, 5.36, 31.14], [-2.04, 2.11, 31.11], [-4.3, 3.37, 29.96], [-5.73, 6.22, 29.62], [-0.18, 1.07, 29.27], [-1.6, 3.93, 29.0], [-3.85, 5.18, 27.85], [-7.65, 5.18, 27.74], [-1.61, 1.9, 27.06], [-5.47, 4.01, 24.64], [-9.16, 3.96, 23.97], [-1.59, 3.99, 23.92], [-3.87, 5.23, 22.69], [-6.88, 4.87, 22.41], [0.25, 2.89, 22.09], [-2.8, 2.56, 21.84], [-5.04, 3.77, 20.55], [-7.24, 7.06, 20.55], [-1.19, 3.85, 19.9], [-5.96, 2.16, 31.88], [-6.39, 8.61, 31.14], [-0.41, 5.37, 31.11], [-2.68, 6.62, 29.96], [-7.36, 2.97, 29.62], [1.45, 4.32, 29.27], [0.03, 7.18, 29.0], [-5.47, 1.93, 27.85], [-6.02, 8.44, 27.74], [0.02, 5.16, 27.06], [-3.84, 7.27, 24.64], [-7.6, 7.23, 23.96], [0.04, 7.25, 23.93], [-5.48, 1.98, 22.69], [-5.29, 8.03, 22.41], [1.93, 6.22, 22.11], [-1.17, 5.83, 21.86], [-3.4, 7.03, 20.57], [-8.8, 3.77, 20.55], [0.47, 7.05, 19.92]], "relaxed_positions_A": [[-4.88, 4.88, 6.52], [-6.51, 3.25, 7.99], [-4.88, 4.88, 9.69], [-6.51, 3.25, 11.3], [-4.88, 4.89, 12.92], [-6.5, 3.28, 14.53], [-4.88, 4.87, 16.3], [-6.5, 3.27, 17.86], [-4.88, 8.13, 6.52], [-6.51, 6.51, 7.99], [-4.88, 8.13, 9.69], [-6.51, 6.51, 11.3], [-4.88, 8.14, 12.93], [-6.45, 6.5, 14.55], [-4.88, 8.21, 16.26], [-6.51, 6.58, 17.76], [-1.63, 4.88, 6.52], [-3.26, 3.25, 7.99], [-1.63, 4.88, 9.69], [-3.25, 3.25, 11.3], [-1.66, 4.89, 12.93], [-3.31, 3.24, 14.51], [-1.74, 4.88, 16.07], [-3.22, 3.19, 17.73], [-1.63, 8.13, 6.52], [-3.26, 6.51, 7.99], [-4.88, 1.63, 9.69], [-3.25, 6.51, 11.3], [-1.65, 8.13, 12.92], [-3.3, 6.54, 14.54], [-4.95, 1.69, 16.2], [-3.26, 6.53, 17.72], [-8.14, 4.88, 6.52], [3.25, 6.51, 7.99], [-8.13, 4.88, 9.69], [0.0, 0.0, 11.3], [-8.1, 4.9, 12.94], [-9.7, 3.3, 14.51], [-8.04, 4.88, 16.23], [-0.02, 0.11, 17.75], [1.62, 4.88, 6.52], [-0.0, 3.25, 7.99], [1.63, 4.88, 9.69], [0.0, 3.25, 11.3], [1.67, 4.89, 12.94], [0.04, 3.29, 14.49], [1.75, 4.94, 16.11], [0.07, 3.32, 17.5], [-1.63, 1.62, 6.52], [-0.0, 6.51, 7.99], [-1.63, 1.63, 9.69], [0.0, 6.51, 11.3], [-1.61, 1.64, 12.93], [-0.01, 6.52, 14.46], [-1.59, 1.67, 16.08], [-0.02, 6.48, 17.38], [-4.38, 5.34, 31.94], [-8.06, 5.28, 31.2], [-2.08, 2.03, 31.17], [-4.35, 3.29, 30.02], [-5.77, 6.14, 29.69], [-0.22, 0.99, 29.33], [-1.64, 3.84, 29.06], [-3.89, 5.1, 27.91], [-7.69, 5.1, 27.8], [-1.65, 1.82, 27.12], [-5.51, 3.93, 24.71], [-9.19, 3.86, 24.01], [-1.59, 3.87, 23.95], [-3.9, 5.13, 22.78], [-6.93, 4.76, 22.45], [0.25, 2.82, 22.13], [-2.82, 2.48, 21.86], [-5.08, 3.68, 20.63], [-7.24, 6.95, 20.58], [-1.23, 3.74, 19.93], [-6.01, 2.08, 31.94], [-6.44, 8.53, 31.2], [-0.45, 5.28, 31.17], [-2.72, 6.54, 30.02], [-7.4, 2.88, 29.69], [1.4, 4.24, 29.33], [-0.01, 7.1, 29.06], [-5.52, 1.84, 27.91], [-6.06, 8.35, 27.8], [-0.02, 5.08, 27.12], [-3.89, 7.18, 24.71], [-7.6, 7.12, 24.01], [0.03, 7.14, 23.94], [-5.51, 1.88, 22.77], [-5.33, 7.95, 22.46], [1.91, 6.1, 22.16], [-1.21, 5.71, 21.89], [-3.45, 6.95, 20.65], [-8.85, 3.68, 20.58], [0.44, 6.94, 20.0]], "largest_force_eV_per_A": 0.065}, "run_times": ["structure search with the learned potential PET-MAD and D3 (96 atoms): 96 s on 16 vCPUs (Intel Xeon).", "r²SCAN+rVV10 relaxation of a slab in our DFT code, 5 runs (40 to 96 atoms): 31 to 254 s each on 16 vCPUs (AMD EPYC, Intel Xeon).", "r²SCAN+rVV10 single point of a slab in our DFT code, 5 runs (40 to 96 atoms): 37 to 315 s each on 16 vCPUs (AMD EPYC)."]}